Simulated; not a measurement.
{"formula": "FrK2Au3Sb2", "space_group": "R-3m", "property": "electric field gradients and quadrupole couplings", "method": {"name": "r²SCAN+rVV10", "program": "dft", "known_error": "These runs use's own PAW data, which differ from the ground state's."}, "notes": ["The gradients are for atoms at rest. Vzz is the tensor's principal value of largest size. A coupling is the size of eQVzz/h, for the isotope's tabulated quadrupole moment Q (Stone, IAEA, INDC(NDS)-0833, 2021).", "Spin–orbit coupling is left out, which can move the gradients at and beside Au and Sb. In our tests it moved some heavy elements' by next to nothing, and Bi's in Bi₂Se₃ by over half.", "We haven't compared a gradient at Fr with measurement, so the known error doesn't cover it.", "The remaining notes are on the crystal's structure and ground state.", "Nearly all the compounds of Fr from which the hull is built are copies of like elements' compounds, so a missing competing phase is likelier than usual.", "Without spin–orbit coupling, a narrow gap in r²SCAN+rVV10 of a compound of Sb, Te, Hg or Tl can be too wide as well as too narrow.", "With spin–orbit coupling a gap in r²SCAN+rVV10 is usually too narrow, so it needn't be nearer the real one than the gap without."], "structure": {"cell": {"a": 6.34, "c": 21.789}, "sites": [["Fr", "3a", 0, 0, 0], ["K", "6c", 0, 0, 0.4205], ["Au", "9d", 0.5, 0, 0.5], ["Sb", "6c", 0, 0, 0.2557]], "relaxed_in": "r²SCAN+rVV10", "starting_structure": "a guess, made by putting other elements into another crystal's structure, with its cell estimated from like compounds, by learned potentials and a fit to DFT's volumes"}, "values": {"sites": {"Fr": {"Vzz_1e21_V_per_m2": -9.09, "asymmetry": 0.0}, "K": {"Vzz_1e21_V_per_m2": 1.38, "asymmetry": 0.0, "isotope": "39K", "quadrupole_coupling_size_MHz": 2.01, "highest_NQR_line_MHz": 1.0}, "Au": {"Vzz_1e21_V_per_m2": -41.9, "asymmetry": 0.11, "Vzz_axis": "towards a neighbouring Sb", "isotope": "197Au", "quadrupole_coupling_size_MHz": 554, "highest_NQR_line_MHz": 277}, "Sb": {"Vzz_1e21_V_per_m2": 1.64, "asymmetry": 0.0, "isotope": "121Sb", "quadrupole_coupling_size_MHz": 21.5, "highest_NQR_line_MHz": 6.46}}}, "ground_state": {"method": "r²SCAN+rVV10", "program": "dft", "energy_above_hull_meV_per_atom": 0, "magnetic_order": "none"}, "notes_on_the_results": {"notes": ["Among the atoms of Au, Vzz lies along 3 different directions.", "By Löwdin's projections in the DFT code, Au's d orbitals hold 9.79 electrons, and dxy + dx²−y² − (dxz + dyz)/2 − dz² is +0.13, with z along the axis of Vzz. These counts move charge from anions to cations, so they compare only between sites with like neighbours, and to about 0.03 electron. A positive imbalance makes Vzz more positive, but uneven p orbitals, which aren't counted, often outweigh it.", "The gradient at Au is less sure than the known error says. Those of linear gold(I) were 11 to 38% too small, and those of square-planar gold(III) up to 1.9 mm/s off, most of all where the measured one is near zero."]}, "run_times": {"this_property": ["r²SCAN+rVV10 single point with electric field gradients (8 atoms, 196 k-points): 33 s on 4 vCPUs (Intel Xeon).", "r²SCAN+rVV10 single point (8 atoms, 196 k-points): 56 s on 4 vCPUs (Intel Xeon).", "Together these used 5.9 vCPU-minutes."]}}